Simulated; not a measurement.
{"formula": "Ba2Cd(BO3)2", "space_group": "C2/m", "property": "band gap", "method": {"name": "HSE06, without phonons or spin–orbit coupling, but for the values that name the coupling", "program": "dft"}, "values": {"band_gap_eV": 5.04, "gap_type": "direct", "valence_top_at": "Γ", "conduction_bottom_at": "Γ", "least_direct_gap_eV": 5.04, "band_gap_with_spin_orbit_eV": 5.04}, "structure": {"cell": {"a": 9.696, "b": 5.375, "c": 6.561, "beta": 118.63}, "sites": [["Ba", "4i", 0.2106, 0, 0.687], ["Cd", "2a", 0, 0, 0], ["B", "4i", 0.4396, 0, 0.241], ["O", "4i", 0.2816, 0, 0.1732], ["O", "8j", 0.0213, 0.278, 0.2741]], "relaxed_in": "r²SCAN", "starting_structure": "a calculated one from the Materials Project"}, "ground_state": {"method": "r²SCAN", "program": "dft", "energy_above_hull_meV_per_atom": 0, "band_gap_eV": 3.96, "magnetic_order": "none"}, "notes_on_the_results": {"notes": ["Spin–orbit coupling doesn't change the gap in r²SCAN on this structure, and so is taken not to change HSE06's."], "on_the_method": {"known_error": "In our tests on crystals other than halides to which it gave 4 to 6 eV, HSE06 missed 14 measured band gaps by 0.4 eV on average, nearly always too narrow, and 28 edges of absorption by as much, either way."}}, "run_times": {"this_property": ["HSE06 single point with band energies (11 atoms, 36 k-points, bands at 3 k-points): 15 s on 16 vCPUs (AMD EPYC).", "r²SCAN+SOC single point with band energies (11 atoms, 60 k-points, with a search for the band edges over many further k-points): 16 s on 16 vCPUs (AMD EPYC).", "Together these used 8.3 vCPU-minutes.", "Of these, the runs added for a study of the band edges with spin–orbit coupling (methods run: r²SCAN+SOC) used 4.3 vCPU-minutes.", "A calculation may also rest on runs that weren't added for it."]}}